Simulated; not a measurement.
{"formula": "C14H26MnO20S2", "space_group": "P-1", "property": "electric field gradients and quadrupole couplings", "method": {"name": "r²SCAN+U+rVV10 (U = 1.7 eV on Mn)", "program": "dft", "known_error": "In our tests on 74 crystals, none a known magnet or with a U, 83 quadrupole couplings lay typically 10% from the measured ones, but small ones can be far off, and in four salts with nearly degenerate d orbitals Fe's Mössbauer splittings were mostly 1.6 to 3 times too large."}, "notes": ["The gradients are for atoms at rest. Vzz is the tensor's principal value of largest size. A coupling is the size of eQVzz/h, for the isotope's tabulated quadrupole moment Q (Stone, IAEA, INDC(NDS)-0833, 2021). A site's number counts its element's sites in the structure's order.", "The gradients are those of the magnetic state, whose order, uneven filling of the orbitals or slight distortion can give a site a gradient or an asymmetry that the structure's symmetry forbids. Where it makes a site's atoms differ, the largest is given. An NQR line leaves out the hyperfine field of that order, which would split it.", "Our tests had no ²H. Where water or a CH₃, NH₃ or NH₄ group turns, a measured coupling is an average, and can be far smaller.", "The remaining notes are on the crystal's structure and ground state.", "In our tests on oxides of divalent Mn or Ni, the gap in r²SCAN with a U was mostly too narrow, by up to 1.8 eV.", "r²SCAN+U+rVV10 can choose the wrong magnetic order, or give one to a crystal that really has none."], "caution": "Some of these results are doubtful; see the notes after them.", "values": {"sites": {"Mn": {"Vzz_1e21_V_per_m2": 1.83, "asymmetry": 0.79, "Vzz_axis": "at 78° to its shortest bond (to O)", "isotope": "55Mn", "quadrupole_coupling_size_MHz": 14.6, "highest_NQR_line_MHz": 4.0}, "H1": {"Vzz_1e21_V_per_m2": 2.74, "asymmetry": 0.09, "isotope": "2H", "quadrupole_coupling_size_MHz": 0.189, "highest_NQR_line_MHz": 0.146}, "H2": {"Vzz_1e21_V_per_m2": 3.33, "asymmetry": 0.12, "isotope": "2H", "quadrupole_coupling_size_MHz": 0.23, "highest_NQR_line_MHz": 0.18}, "H3": {"Vzz_1e21_V_per_m2": 2.92, "asymmetry": 0.06, "isotope": "2H", "quadrupole_coupling_size_MHz": 0.202, "highest_NQR_line_MHz": 0.154}, "H4": {"Vzz_1e21_V_per_m2": 3.23, "asymmetry": 0.11, "isotope": "2H", "quadrupole_coupling_size_MHz": 0.223, "highest_NQR_line_MHz": 0.174}, "H5": {"Vzz_1e21_V_per_m2": 2.88, "asymmetry": 0.05, "isotope": "2H", "quadrupole_coupling_size_MHz": 0.199, "highest_NQR_line_MHz": 0.152}, "H6": {"Vzz_1e21_V_per_m2": 3.41, "asymmetry": 0.13, "isotope": "2H", "quadrupole_coupling_size_MHz": 0.235, "highest_NQR_line_MHz": 0.184}, "H7": {"Vzz_1e21_V_per_m2": 3.59, "asymmetry": 0.15, "isotope": "2H", "quadrupole_coupling_size_MHz": 0.248, "highest_NQR_line_MHz": 0.195}, "H8": {"Vzz_1e21_V_per_m2": 2.96, "asymmetry": 0.17, "isotope": "2H", "quadrupole_coupling_size_MHz": 0.205, "highest_NQR_line_MHz": 0.163}, "H9": {"Vzz_1e21_V_per_m2": 3.2, "asymmetry": 0.15, "isotope": "2H", "quadrupole_coupling_size_MHz": 0.221, "highest_NQR_line_MHz": 0.174}, "H10": {"Vzz_1e21_V_per_m2": 2.83, "asymmetry": 0.04, "isotope": "2H", "quadrupole_coupling_size_MHz": 0.196, "highest_NQR_line_MHz": 0.149}, "H11": {"Vzz_1e21_V_per_m2": 3.68, "asymmetry": 0.1, "isotope": "2H", "quadrupole_coupling_size_MHz": 0.255, "highest_NQR_line_MHz": 0.198}, "H12": {"Vzz_1e21_V_per_m2": 3.76, "asymmetry": 0.13, "isotope": "2H", "quadrupole_coupling_size_MHz": 0.26, "highest_NQR_line_MHz": 0.203}, "H13": {"Vzz_1e21_V_per_m2": 3.47, "asymmetry": 0.11, "isotope": "2H", "quadrupole_coupling_size_MHz": 0.24, "highest_NQR_line_MHz": 0.187}, "C1": {"Vzz_1e21_V_per_m2": 2.07, "asymmetry": 0.27}, "C2": {"Vzz_1e21_V_per_m2": 3.51, "asymmetry": 0.18}, "C3": {"Vzz_1e21_V_per_m2": -3.56, "asymmetry": 0.46}, "C4": {"Vzz_1e21_V_per_m2": 3.53, "asymmetry": 0.81}, "C5": {"Vzz_1e21_V_per_m2": -1.69, "asymmetry": 0.4}, "C6": {"Vzz_1e21_V_per_m2": 3.55, "asymmetry": 0.19}, "C7": {"Vzz_1e21_V_per_m2": -1.01, "asymmetry": 0.79}, "O1": {"Vzz_1e21_V_per_m2": 12.9, "asymmetry": 0.16, "isotope": "17O", "quadrupole_coupling_size_MHz": 7.98, "highest_NQR_line_MHz": 2.38}, "O2": {"Vzz_1e21_V_per_m2": 12.4, "asymmetry": 0.07, "isotope": "17O", "quadrupole_coupling_size_MHz": 7.68, "highest_NQR_line_MHz": 2.3}, "O3": {"Vzz_1e21_V_per_m2": -14.4, "asymmetry": 0.64, "isotope": "17O", "quadrupole_coupling_size_MHz": 8.9, "highest_NQR_line_MHz": 2.5}, "O4": {"Vzz_1e21_V_per_m2": -11.8, "asymmetry": 0.87, "isotope": "17O", "quadrupole_coupling_size_MHz": 7.3, "highest_NQR_line_MHz": 1.97}, "O5": {"Vzz_1e21_V_per_m2": 13.1, "asymmetry": 0.18, "isotope": "17O", "quadrupole_coupling_size_MHz": 8.08, "highest_NQR_line_MHz": 2.41}, "O6": {"Vzz_1e21_V_per_m2": 13.8, "asymmetry": 0.48, "isotope": "17O", "quadrupole_coupling_size_MHz": 8.56, "highest_NQR_line_MHz": 2.47}, "O7": {"Vzz_1e21_V_per_m2": -14.3, "asymmetry": 0.67, "isotope": "17O", "quadrupole_coupling_size_MHz": 8.85, "highest_NQR_line_MHz": 2.47}, "O8": {"Vzz_1e21_V_per_m2": 12.5, "asymmetry": 0.14, "isotope": "17O", "quadrupole_coupling_size_MHz": 7.72, "highest_NQR_line_MHz": 2.31}, "O9": {"Vzz_1e21_V_per_m2": -12.6, "asymmetry": 0.85, "isotope": "17O", "quadrupole_coupling_size_MHz": 7.8, "highest_NQR_line_MHz": 2.11}, "O10": {"Vzz_1e21_V_per_m2": -12.3, "asymmetry": 0.49, "isotope": "17O", "quadrupole_coupling_size_MHz": 7.61, "highest_NQR_line_MHz": 2.19}, "S": {"Vzz_1e21_V_per_m2": -2.04, "asymmetry": 0.72, "isotope": "33S", "quadrupole_coupling_size_MHz": 3.43, "highest_NQR_line_MHz": 1.85}}}, "structure": {"cell": {"a": 6.901, "b": 6.966, "c": 13.748, "alpha": 92.46, "beta": 90.05, "gamma": 118.7}, "sites": [["Mn", "1a", 0, 0, 0], ["H", "2i", 0.0919, 0.7295, 0.3486], ["H", "2i", 0.1141, 0.1427, 0.8135], ["H", "2i", 0.0917, 0.2101, 0.3864], ["H", "2i", 0.1301, 0.9234, 0.82], ["H", "2i", 0.14, 0.6594, 0.5805], ["H", "2i", 0.2108, 0.4566, 0.0737], ["H", "2i", 0.1988, 0.4399, 0.9614], ["H", "2i", 0.2972, 0.1703, 0.6163], ["H", "2i", 0.3122, 0.8959, 0.0875], ["H", "2i", 0.336, 0.3237, 0.2447], ["H", "2i", 0.3639, 0.722, 0.2087], ["H", "2i", 0.424, 0.151, 0.0872], ["H", "2i", 0.4608, 0.2226, 0.8692], ["C", "2i", 0.2603, 0.2405, 0.3929], ["C", "2i", 0.3074, 0.6875, 0.5885], ["C", "2i", 0.3394, 0.219, 0.4834], ["C", "2i", 0.3536, 0.7585, 0.4128], ["C", "2i", 0.386, 0.6622, 0.6768], ["C", "2i", 0.397, 0.3019, 0.3138], ["C", "2i", 0.4415, 0.7448, 0.5076], ["O", "2i", 0.0593, 0.3253, 0.7526], ["O", "2i", 0.0623, 0.673, 0.7672], ["O", "2i", 0.1417, 0.3514, 0.0182], ["O", "2i", 0.1599, 0.0608, 0.8558], ["O", "2i", 0.1507, 0.7268, 0.4146], ["O", "2i", 0.207, 0.166, 0.5593], ["O", "2i", 0.294, 0.0177, 0.0636], ["O", "2i", 0.3282, 0.6102, 0.8625], ["O", "2i", 0.379, 0.7107, 0.1384], ["O", "2i", 0.4618, 0.795, 0.3374], ["S", "2i", 0.1982, 0.5651, 0.7721]], "relaxed_in": "r²SCAN+U+rVV10 (U = 1.7 eV on Mn)", "starting_structure": "a measured one from the Crystallography Open Database"}, "ground_state": {"method": "r²SCAN+U+rVV10", "program": "dft", "energy_above_hull_meV_per_atom": 102, "magnetic_order": "ferromagnetic", "kind_of_order_is_decided_in_this_method": false}, "notes_on_the_results": {"notes": ["By Löwdin's projections, Mn's d orbitals hold 5.19 electrons, and dxy + dx²−y² − (dxz + dyz)/2 − dz² is +0.01, with z along the axis of Vzz. These counts move charge from anions to cations, so they compare only between sites with like neighbours, and to about 0.03 electron. A positive imbalance makes Vzz more positive, but uneven p orbitals, which aren't counted, often outweigh it.", "Where the asymmetry is near 1, Vzz's sign and axis say little.", "The remaining notes are on the crystal's structure and ground state.", "Its volume ends 5% smaller than in the measured structure from which it began. The calculation leaves out thermal and zero-point expansion.", "The magnetic order is undecided, since the lowest states are too close to rank with confidence."]}, "run_times": {"this_property": ["r²SCAN+U+rVV10 single point with electric field gradients (63 atoms, 96 k-points, spin-polarised): 67 s on 16 vCPUs (AMD EPYC).", "r²SCAN+U+rVV10 single point (63 atoms, 96 k-points, spin-polarised): 3.3 min on 16 vCPUs (Intel Xeon).", "Together these used 71 vCPU-minutes."]}}